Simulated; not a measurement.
{"formula": "SnGe3Te4", "space_group": "Pmmm", "property": "Raman spectrum", "method": {"name": "harmonic modes at Γ, from force constants by displacements in r²SCAN+rVV10", "program": "The DFT code, with our own scripts for the modes and their symmetries", "known_error": "In our tests on 8 metals, half of 23 measured Raman lines were met within 2.1%, but three were 13 to 15% off; none of those crystals had an imaginary mode at Γ."}, "notes": ["The lines' areas aren't calculated.", "A negative frequency is an imaginary one.", "The values leave out spin–orbit coupling."], "caution": "Some of these results are doubtful; see the notes after them.", "values": {"lines_allowed_by_symmetry": 6, "strongest_line_cm-1": null, "strongest_line_percent_of_area": null, "strongest_line_efficiency_1e-9_per_cm_per_sr": null, "total_efficiency_1e-9_per_cm_per_sr": null, "lines": null, "optical_modes_by_where_symmetry_allows_them": {"Raman": "2Ag + 2B2g + 2B3g", "infrared": "5B1u + 5B2u + 5B3u"}}, "structure": {"cell": {"a": 4.267, "b": 6.049, "c": 8.554}, "sites": [["Sn", "1a", 0, 0, 0], ["Ge", "1c", 0, 0, 0.5], ["Ge", "2t", 0.5, 0.5, 0.2531], ["Te", "1e", 0, 0.5, 0], ["Te", "1g", 0, 0.5, 0.5], ["Te", "2s", 0.5, 0, 0.2622]], "relaxed_in": "r²SCAN+rVV10", "starting_structure": "a calculated one from the Alexandria database"}, "ground_state": {"method": "r²SCAN+rVV10", "program": "dft", "energy_above_hull_meV_per_atom": 53, "magnetic_order": "none"}, "notes_on_the_results": {"notes": ["In r²SCAN+rVV10 the crystal has no gap, so any laser would be in resonance.", "Unless it comes from the k-points, an imaginary frequency means that in r²SCAN+rVV10 the crystal would distort along that vibration. Moving the atoms along the vibration at 97i cm⁻¹ would lower the space group to Pmm2.", "An imaginary mode, B1u at 97i cm⁻¹, isn't Raman-active, and so isn't among the lines.", "Its harmonic spectrum, by frozen waves, leaves it unsettled whether any mode is imaginary. The lowest came out at 97i cm⁻¹ at Γ. This metal's bands cross so steeply that the k-mesh of its ground state shows a gap. In our test on such a metal, KMo₃Se₃, a strongly imaginary mode vanished with three times the k-points along its chains. So no frequency here counts as a value.", "The remaining notes are on the crystal's structure and ground state.", "Another structure of this formula, one from Alexandria in space group Pmn2_1, lies 13 meV per atom below the crystal.", "The ground state's bands, in r²SCAN+rVV10, touch or overlap only slightly, and that functional can close a real gap."]}, "run_times": {"this_property": ["r²SCAN+rVV10 finite-difference Γ-point phonons with their ground state (8 atoms, 384 k-points): 6.1 min on 16 vCPUs (Intel Xeon)."]}}